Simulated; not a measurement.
{"formula": "ScNi3As2", "space_group": "C2/m", "property": "Bader charges", "method": {"name": "r²SCAN, with Bader's analysis of the density", "program": "our DFT code", "known_error": "In our tests on over 100 crystals, our DFT code's and VASP's mean charges of an element differed by 0.01 e in the median, and by about 0.3 e at most, in perchlorates, where our DFT code's match a calculation with all the electrons."}, "notes": ["Sites are numbered by element in the order of the structure's list, and are given only where an element's atoms differ by 0.05 e or more.", "A Bader charge is not an oxidation state: in a salt it's usually smaller, and in an alloy it also counts how the atoms share the space.", "Our own script averages the atoms' charges, and gives any maximum of the density on a bond between two like atoms of a non-metal or metalloid to those atoms.", "Electrons between the atoms, as in an electride, count as an atom's unless the density has a maximum there."], "values": {"mean_charges_e": {"Sc": 1.62, "Ni": -0.08, "As": -0.69}, "charges_of_unlike_sites_e": {"As1": -0.65, "As2": -0.57, "As3": -0.86}, "mean_basin_volumes_Å3": {"Sc": 11.1, "Ni": 12.2, "As": 17.9}}, "structure": {"cell": {"a": 15.228, "b": 3.721, "c": 9.196, "beta": 106.5}, "sites": [["Sc", "2a", 0, 0, 0], ["Sc", "4i", 0.1541, 0, 0.6999], ["Ni", "2d", 0, 0.5, 0.5], ["Ni", "4i", 0.042, 0, 0.3356], ["Ni", "4i", 0.2158, 0, 0.3895], ["Ni", "4i", 0.321, 0, 0.0306], ["Ni", "4i", 0.3811, 0, 0.8012], ["As", "4i", 0.1987, 0, 0.1336], ["As", "4i", 0.36, 0, 0.5399], ["As", "4i", 0.4604, 0, 0.2111]], "relaxed_in": "r²SCAN", "starting_structure": "a calculated one from the Alexandria database"}, "ground_state": {"method": "r²SCAN", "program": "our DFT code", "energy_above_hull_meV_per_atom": 6, "magnetic_order": "none"}, "run_times": {"this_property": ["Our DFT code, r²SCAN single point with Bader charges (18 atoms, 400 k-points): 37 s on 16 vCPUs (AMD EPYC)."]}}